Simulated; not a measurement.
{"formula": "CaGdAgS3", "space_group": "C2/m", "property": "effective masses", "method": {"name": "r²SCAN without spin–orbit coupling or phonons, as the bare bands' conductivity masses, averaged over each edge's carriers at 300 K", "program": "The DFT code and BoltzTraP2 26.3.1", "known_error": "We have no test on magnets, whose masses depend strongly on the functional."}, "notes": ["A carrier's mass is the harmonic mean over directions.", "The distance to the next band is the least at one k-point, among the states within 0.1 eV of the edge.", "Spin–orbit coupling on its heavy atoms can change the masses markedly.", "The moments are held in their order, which a real crystal may have lost at 300 K. Another order, even of nearly the same energy, can halve or double a heavy mass.", "Values are capped at 50 mₑ. A heavier mass is only rough, and the interpolation's noise can make it far too light.", "Coordinates of k are in the reciprocal axes of the conventional cell.", "The remaining notes are on the crystal's structure and ground state.", "r²SCAN can choose the wrong magnetic order, or give one to a crystal that really has none."], "values": {"electron_mass_mₑ": 0.47, "electron_masses_by_direction_mₑ": {"along b": 0.34, "along c": 0.37, "normal to the bc plane": 1.3}, "electron_density_of_states_mass_mₑ": 0.53, "effective_density_of_conduction_states_at_300_K_per_cm3": 9.7e+18, "conduction_bottom_at": "zone-boundary point k = (1, 0, 0)", "distance_to_the_next_conduction_band_of_its_spin_eV": 0.76, "hole_mass_mₑ": 0.63, "hole_masses_by_direction_mₑ": {"along b": 0.3, "along c": 0.67, "normal to the bc plane": "over 50"}, "hole_density_of_states_mass_mₑ": 1.3, "effective_density_of_valence_states_at_300_K_per_cm3": 3.9e+19, "valence_top_at": "Γ", "distance_to_the_next_valence_band_of_its_spin_eV": 0.57}, "structure": {"cell": {"a": 17.312, "b": 3.902, "c": 8.203, "beta": 104.01}, "sites": [["Ag", "4i", 0.0247, 0, 0.7139], ["Ca", "4i", 0.3698, 0, 0.9291], ["Gd", "4i", 0.3351, 0, 0.4083], ["S", "2a", 0, 0, 0], ["S", "2d", 0, 0.5, 0.5], ["S", "4i", 0.1709, 0, 0.3516], ["S", "4i", 0.1815, 0, 0.8359]], "relaxed_in": "r²SCAN", "starting_structure": "a calculated one from the Open Quantum Materials Database"}, "ground_state": {"method": "r²SCAN", "program": "dft", "energy_above_hull_meV_per_atom": 46, "magnetic_order": "antiferromagnetic"}, "notes_on_the_results": {"notes": ["Holes, whose edge lies at Γ: 0.30 mₑ along b, 0.67 along c and 54 normal to the bc plane, with a harmonic mean of 0.63. Their density-of-states mass, with all bands and valleys, is 1.33 mₑ. At the edge's own wavevector, the next band of its spin lies 0.68 eV lower. Among the states within 0.1 eV of the edge, that vertical distance falls to about 0.57 eV.", "The remaining notes are on the crystal's structure and ground state.", "At its size, the gap in r²SCAN is typically 20 to 40% too narrow, by our tests, and can be under half the real one."]}, "run_times": {"this_property": ["r²SCAN single point with band energies, 6 runs (12 atoms, 160 k-points, spin-polarised): from 48 s (bands at 60 k-points) to 2.0 min (bands at 320 k-points) on 16 vCPUs (Intel Xeon), summing to 7.6 min.", "BoltzTraP2, band interpolation and Boltzmann transport (12 atoms, 4 bands, 646 irreducible k-points): 23 s on 4 vCPUs (Intel Xeon).", "Together these used 2.1 vCPU-hours."]}}